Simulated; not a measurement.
{"formula": "CaCO3·6H2O", "space_group": "C2/c", "property": "orbital make-up of the electronic states", "method": {"name": "r²SCAN+rVV10, with Löwdin's projections of the states", "program": "our DFT code", "known_error": "In our tests on 61 crystals, our DFT code and VASP agreed within 0.05 eV on a centre and 1 point on a share nine times in ten, but another choice of orbitals often changes a share by 10 to 60% of itself, and typically moves a centre by 0.1 eV, or by 0.3 for an early metal's d and 0.7 for a metal's p."}, "notes": ["Our DFT code projects the states on free atoms' orbitals, made orthogonal by Löwdin's method, and our own script averages over energy, so counts and shares are approximate.", "A shell's centre is the mean energy of the middle 80% of its filled states, over all its element's atoms, and its marks are the means around their 10% and 90% points. Its count includes its share of the bonds, so a formally empty shell has one too.", "What a shell has below the lowest energy that is counted, as in the 2s bands of N, O and F, is left out, so its count can be short.", "Energies are from the valence-band top, and states are counted down to −12 eV. A shell may have gaps between its marks, so its centre is a mean and needn't be a level. Weight in a distant band can pull a mark far out, and the centre too.", "The shares of the highest filled and the lowest empty state are means over any states that are degenerate with them. Those within 0.3 eV can differ, since a flatter band nearby can outweigh that state.", "The empty d shell of Ca is projected on for the shares, and not for the counts.", "The d shell of Ca is wide enough to take in part of the neighbours' states, so its weight in the filled states can be too high.", "The remaining notes are on the crystal's structure and ground state.", "In a crystal of molecules, the gap in r²SCAN+rVV10 was typically 35 to 45% narrower than by G₀W₀ in our tests."], "caution": "Some of these results are doubtful; see the notes after them.", "structure": {"cell": {"a": 8.599, "b": 8.222, "c": 10.83, "beta": 110.64}, "sites": [["Ca", "4e", 0, 0.1496, 0.25], ["H", "8f", 0.0779, 0.1901, 0.0012], ["H", "8f", 0.1567, 0.3394, 0.0945], ["H", "8f", 0.1289, 0.4941, 0.334], ["H", "8f", 0.1257, 0.3974, 0.6498], ["H", "8f", 0.1857, 0.4075, 0.5266], ["H", "8f", 0.2149, 0.1155, 0.6418], ["C", "4e", 0, 0.8064, 0.25], ["O", "4e", 0, 0.6503, 0.25], ["O", "8f", 0.0242, 0.1135, 0.6561], ["O", "8f", 0.1242, 0.2252, 0.094], ["O", "8f", 0.1729, 0.3852, 0.3636], ["O", "8f", 0.2097, 0.4445, 0.618]], "relaxed_in": "r²SCAN+rVV10", "starting_structure": "a measured one from the Crystallography Open Database"}, "values": {"filled_shells": {"H 1s": {"electrons_per_atom": 0.4, "centre_eV": -6.87, "lower_mark_eV": -8.1, "upper_mark_eV": -3.9}, "C 2p": {"electrons_per_atom": 1.4, "centre_eV": -5.38, "lower_mark_eV": -7.1, "upper_mark_eV": -4.1}, "O 2p": {"electrons_per_atom": 5.0, "centre_eV": -3.36, "lower_mark_eV": -7.4, "upper_mark_eV": -0.9}}, "shares_within_0.3_eV_of_the_valence_band_top_percent": {"O 2p": 96, "Ca 3d": 2, "H 1s": 1, "the rest": 1}, "shares_within_0.3_eV_of_the_conduction_band_bottom_percent": {"H 1s": 38, "O 2p": 4, "C 2p": 1, "Ca 3d": 1, "the rest": 56}, "shares_of_the_highest_filled_state_percent": {"O 2p": 97, "Ca 3d": 2, "H 1s": 1, "the rest": 1}, "shares_of_the_lowest_empty_state_percent": {"H 1s": 37, "O 2p": 2, "Ca 3d": 1, "the rest": 60}}, "ground_state": {"method": "r²SCAN+rVV10", "program": "our DFT code", "energy_above_hull_meV_per_atom": 0, "magnetic_order": "none"}, "notes_on_the_results": {"notes": ["The rest of the states lies in shells that aren't named, such as most elements' outer s, or in no orbital, as between the atoms. At the conduction-band bottom it is so large that the named shells are a poor description. Most metals' empty p shells aren't projected on, so their neighbours' counts and shares take in part of that weight.", "The remaining notes are on the crystal's structure and ground state.", "Its volume ends 7% smaller than in the measured structure from which it began. The calculation leaves out thermal and zero-point expansion."]}, "run_times": {"this_property": ["Our DFT code, r²SCAN+rVV10 single point with density of states, 2 runs (46 atoms, 75 k-points, 600-point k-mesh for the density of states): 36 to 52 s each on 16 vCPUs.", "Of these, the runs added for the analysis of the shells (methods run: r²SCAN+rVV10) used 9.6 vCPU-minutes.", "Of these, the runs added for the analysis of the band edges (methods run: r²SCAN+rVV10) used 14 vCPU-minutes.", "A calculation may also rest on runs that weren't added for it."]}}